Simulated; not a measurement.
{"formula": "CoNiP2", "space_group": "Pmc2_1", "property": "orbital make-up of the electronic states", "method": {"name": "r²SCAN, with Löwdin's projections of the states", "program": "our DFT code", "known_error": "In our tests on 61 crystals, our DFT code and VASP agreed within 0.05 eV on a centre and 1 point on a share nine times in ten, but another choice of orbitals often changes a share by 10 to 60% of itself, and typically moves a centre by 0.1 eV, or by 0.3 for an early metal's d and 0.7 for a metal's p."}, "notes": ["Our DFT code projects the states on free atoms' orbitals, made orthogonal by Löwdin's method, and our own script averages over energy, so counts and shares are approximate.", "A shell's centre is the mean energy of the middle 80% of its filled states, over all its element's atoms, and its marks are the means around their 10% and 90% points. Its count includes its share of the bonds, so a formally empty shell has one too.", "Energies are from the Fermi level, and states are counted down to −12 eV, or −17 for P 3p. A shell may have gaps between its marks, so its centre is a mean and needn't be a level. Weight in a distant band can pull a mark far out, and the centre too.", "Densities of states are of both spins, and are converged to about 5%, except beside narrow peaks and in dips. Those at the Fermi level are averaged over about 0.1 eV, so beside a steep edge they take in its tail.", "The rest of the states lies in shells that aren't named, such as most elements' outer s, or in no orbital, as between the atoms. Most metals' empty p shells aren't projected on, so their neighbours' counts and shares take in part of that weight.", "The remaining notes are on the crystal's structure and ground state.", "r²SCAN puts the magnetic metals Cr, Fe and Co too low in energy beside many of their compounds, so one that has been made can seem unstable, most of all where that element is among its competing phases."], "caution": "The crystal's structure or ground state is in some doubt; see the notes after the results.", "values": {"filled_shells": {"Co 3d": {"electrons_per_atom": 8.0, "centre_eV": -2.59, "lower_mark_eV": -5.2, "upper_mark_eV": -0.9}, "Ni 3d": {"electrons_per_atom": 8.8, "centre_eV": -3.09, "lower_mark_eV": -5.2, "upper_mark_eV": -1.4}, "P 3p": {"electrons_per_atom": 3.6, "centre_eV": -5.22, "lower_mark_eV": -8.5, "upper_mark_eV": -1.9}}, "states_at_the_fermi_level_per_eV_per_atom": 0.47, "mean_states_per_eV_per_atom_in_ranges_from_the_fermi_level": {"−1.5 to 0 eV": 0.57, "−0.3 to 0 eV": 0.56, "0 to 0.3 eV": 0.45, "0 to 1.5 eV": 0.48}, "shares_at_the_fermi_level_percent": {"Co 3d": 39, "P 3p": 30, "Ni 3d": 21, "the rest": 10}, "states_at_the_fermi_level_per_eV_per_atom_of_its_element": {"Co 3d": 0.72, "Ni 3d": 0.4, "P 3p": 0.28}}, "structure": {"cell": {"a": 3.326, "b": 5.738, "c": 4.956}, "sites": [["Co", "2a", 0, 0.037, 0], ["Ni", "2b", 0.5, 0.4655, 0.0094], ["P", "2a", 0, 0.3247, 0.3], ["P", "2b", 0.5, 0.1635, 0.7126]], "relaxed_in": "r²SCAN", "starting_structure": "a guess, made by putting other elements into another crystal's structure, and relaxing or resizing it with learned potentials"}, "ground_state": {"method": "r²SCAN", "program": "our DFT code", "energy_above_hull_meV_per_atom": 90, "magnetic_order": "antiferromagnetic"}, "notes_on_the_results": {"notes": ["Within 1.5 eV of the Fermi level the density of states, per eV and atom and averaged over about 0.1 eV, is highest (1.26) at the lower end of that range. Within 1.5 eV of the Fermi level it is lowest (0.28) at −0.90 eV.", "The remaining notes are on the crystal's structure and ground state.", "DFT often gives a metal weak moments that the real one lacks, so this one's may not be real."]}, "run_times": {"this_property": ["Our DFT code, r²SCAN single point with density of states (16 atoms, 252 k-points, 1,872-point k-mesh for the density of states, spin-polarised): 88 s on 16 vCPUs (AMD EPYC)."]}}